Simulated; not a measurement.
{"formula": "YCr6Si6", "space_group": "Amm2", "property": "relaxed structure and formation energy", "method": {"name": "r²SCAN", "program": "dft", "known_error": "On magnetic metals in our tests, it missed measured formation enthalpies by 0.08 eV per atom and volumes by 2% on average. Its competing phases and elements may have used any of our builds. Put on one zero, their energies agreed within 0.13 meV per atom in nine of ten, but about one magnetic run in fifty ended in another state."}, "notes": ["A learned potential took the relaxation's first steps, and DFT finished it. No distortion of lower symmetry was looked for, except any that an order of spins or orbitals brings, so the crystal may be unstable against one.", "The hull is built from a list of measured and predicted phases of these elements, in the same method. Most of those were relaxed by a learned potential and then loosely by DFT, which in a few left the potential's cell as it was.", "In our tests the cohesive energies of 22 transition metals missed by 0.4 eV per atom on average, and a compound carries its elements' errors in proportion.", "The states at the Fermi level are averaged over about 0.1 eV.", "A label such as Cr1 counts that element's sites, in the structure's order.", "Our list of phases has no other structure of this formula, so none was compared.", "r²SCAN puts the magnetic metals Cr, Fe and Co too low in energy beside many of their compounds, so one that has been made can seem unstable, most of all where that element is among its competing phases. In our tests, the formation energies of CoSb, Co₂P, Zr₂Co, HfCo₂, FeGe, FeSi and Cr₃Si lay about 0.1 to 0.2 eV per atom above measured ones, but those of Pt's alloys with Cr or Fe (CrPt₃, FePt, FePt₃ and Fe₃Pt) lay about as far below.", "A non-collinear magnetic order, of which none was calculated, may be lower.", "r²SCAN can give a metal moments that are too large, or that the real one lacks, and can choose the wrong order."], "structure": {"cell": {"a": 8.068, "b": 8.966, "c": 5.074}, "sites": [["Y", "2a", 0, 0, 0], ["Cr", "4c", 0.2501, 0, 0.4801], ["Cr", "8f", 0.2527, 0.2438, 0.2583], ["Si", "4c", 0.352, 0, 0.9746], ["Si", "4d", 0, 0.1649, 0.5076], ["Si", "4e", 0.5, 0.1587, 0.517]], "relaxed_in": "r²SCAN", "before_relaxation": {"source": "a guess, made by putting other elements into a known structure and scaling its cell", "space_group": "P6/mmm", "cell": {"a": 5.009, "c": 8.153}, "sites": [["Y", "1a", 0, 0, 0], ["Cr", "6i", 0.5, 0, 0.251], ["Si", "2c", "1/3", "2/3", 0], ["Si", "2d", "1/3", "2/3", 0.5], ["Si", "2e", 0, 0, 0.3462]]}}, "values": {"formation_energy_eV_per_atom": -0.254, "energy_above_hull_meV_per_atom": 110, "cohesive_energy_eV_per_atom": 4.33, "band_gap_eV": 0.0, "states_at_fermi_level_per_eV_per_atom": 0.42, "unenhanced_sommerfeld_coefficient_mJ_per_K2_per_mol_of_atoms": 0.99, "density_g_per_cm3": 5.15, "volume_Å3_per_atom": 14.12, "magnetic_order": "antiferromagnetic", "kind_of_order_is_decided_in_this_method": true, "net_moment_μB_per_formula_unit": 0.0, "dimensions_of_bonding": 3, "is_polar": true, "nearest_neighbours_Å": {"Si–Si": 2.39, "Cr–Cr": 2.46, "Cr–Si": 2.47, "Y–Si": 2.84}, "neighbours": {"Y": "8 Si at 2.84 to 3.00 Å and 12 Cr at 3.16 to 3.32 Å", "Cr1": "4 Cr (2 at 2.46 and 2 at 2.70 Å), 6 Si at 2.47 to 2.69 Å and 2 Y at 3.16 and 3.32 Å [distorted icosahedron]", "Cr2": "4 Cr (1 at 2.46, 2 at 2.54 and 1 at 2.70 Å), 6 Si at 2.50 to 2.74 Å and 2 Y at 3.26 and 3.31 Å [distorted icosahedron]", "Si1": "1 Si at 2.39 Å, 6 Cr at 2.64 to 2.74 Å and 1 Y at 2.84 Å", "Si2": "6 Cr (2 at 2.50, 2 at 2.51 and 2 at 2.54 Å), 3 Y (1 at 2.90, 1 at 2.97 and 1 at 3.00 Å) and 3 Si at 2.96 Å", "Si3": "6 Cr (2 at 2.47, 2 at 2.50 and 2 at 2.51 Å) and 1 Si at 2.85 Å"}, "lowest_mixture_of_other_formulas": [{"formula": "YCr2Si2", "space_group": "I4/mmm", "share_of_atoms": 0.385, "formation_energy_eV_per_atom": -0.567, "structure_is_from": "the Materials Project"}, {"formula": "Cr5Si3", "space_group": "P6_3/mcm", "share_of_atoms": 0.352, "formation_energy_eV_per_atom": -0.216, "structure_is_by_analogy": true}, {"formula": "CrSi2", "space_group": "I4/mmm", "share_of_atoms": 0.264, "formation_energy_eV_per_atom": -0.267, "structure_is_from": "the Materials Project"}], "energy_above_that_mixture_meV_per_atom": 110}, "notes_on_the_results": {"notes": ["The crystal's relaxation began in space group P6/mmm with 13 atoms in the primitive cell, and didn't keep that symmetry.", "The formation energy is relative to hcp Y (ferromagnetic in r²SCAN, unlike the real metal; the moments lower that metal by about 40 meV per Y atom), antiferromagnetic bcc Cr and diamond Si.", "The Cr₅Si₃ in the mixture lies 29 meV per atom below a measured form, which is in space group I4/mcm (COD 1527284).", "The CrSi₂ in the mixture lies 21 meV per atom below a measured form, which is in space group P6_422 (COD 1532201)."]}, "run_times": {"relaxation_and_ground_state": ["The learned potential PET-OMat, first guess at the structure, which DFT may not use (13 atoms): 9 s on 4 vCPUs (AMD EPYC).", "r²SCAN single point, 13 runs (13 atoms): from 8 s (320 k-points, light settings) to 51 s (320 k-points, spin-polarised, light settings) on 4 vCPUs (AMD EPYC), summing to 5.5 min.", "r²SCAN single point, 22 runs: from 9 s (13 atoms, 320 k-points, spin-polarised, light settings) to 1.7 min (26 atoms, 160 k-points, spin-polarised, light settings) on 16 vCPUs (AMD EPYC), summing to 9.2 min.", "r²SCAN relaxation, 5 runs: from 7 s (13 atoms, 320 k-points, 4 steps) to 59 s (26 atoms, 120 k-points, spin-polarised, 8 steps) on 16 vCPUs (AMD EPYC), summing to 2.5 min.", "r²SCAN single point (13 atoms, 320 k-points, spin-polarised, light settings): 2.1 min on 16 vCPUs (AMD EPYC).", "r²SCAN single point with band energies (26 atoms, 240 k-points, bands at 142 k-points, spin-polarised): 1.8 min on 16 vCPUs (AMD EPYC).", "Together these used 4.5 vCPU-hours."]}}